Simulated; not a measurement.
{"formula": "TiTaSn", "space_group": "I4/mmm", "property": "plasma frequency and Fermi velocity", "method": {"name": "r²SCAN", "program": "The DFT code and BoltzTraP2 26.3.1", "known_error": "In our tests on 28 metals, its plasma frequencies missed the measured ones by 13% in the median and were mostly too high, most of all in the magnets Fe and FeSn, at 1.7 and 2.6 times the measured."}, "notes": ["BoltzTraP2 interpolated the bands from 161 irreducible k-points. The sums over the Fermi surface are at 300 K, without spin–orbit coupling. The plasma frequency is Drude's, unscreened. All electrons are taken to have one mean free path λ, which isn't calculated. Correlations that make electrons heavier are left out."], "values": {"plasma_frequency_eV": 3.02, "rms_fermi_velocity_1e5_m_per_s": 3.68, "resistivity_times_mean_free_path_1e-16_ohm_m2": 20.8, "lowest_plasma_frequency_eV": 3.01, "highest_plasma_frequency_eV": 3.05, "resistivity_times_mean_free_path_along_best_axis_1e-16_ohm_m2": 19.7, "resistivity_times_mean_free_path_along_worst_axis_1e-16_ohm_m2": 21.4}, "structure": {"cell": {"a": 3.986, "c": 14.712}, "sites": [["Ti", "4e", 0, 0, 0.1612], ["Ta", "4c", 0, 0.5, 0], ["Sn", "4e", 0, 0, 0.3522]], "relaxed_in": "r²SCAN", "starting_structure": "a calculated one from the Alexandria database"}, "ground_state": {"method": "r²SCAN", "program": "dft", "energy_above_hull_meV_per_atom": 44, "magnetic_order": "none"}, "notes_on_the_results": {"notes": ["The plasma frequency is 3.01 eV in the ab plane and 3.05 along c, with a root mean square of 3.02. On their own k-mesh, these sums have 0.50 states per eV and atom at the Fermi level.", "The resistivity times λ is 21.4 × 10⁻¹⁶ Ω m² in the ab plane and 19.7 along c, with a harmonic mean of 20.8."]}, "run_times": {"this_property": ["r²SCAN single point with band energies, 2 runs (6 atoms, 400 k-points): 13 s (bands at 87 k-points) and 15 s (bands at 161 k-points) on 4 vCPUs (AMD EPYC).", "r²SCAN single point with band energies (6 atoms, 400 k-points, bands at 320 k-points): 10 s on 16 vCPUs (AMD EPYC).", "BoltzTraP2, band interpolation and Boltzmann transport, 2 runs (6 atoms, 6 bands): 4 s (87 irreducible k-points) and 4 s (161 irreducible k-points) on 4 vCPUs (AMD EPYC).", "Together these used 5.1 vCPU-minutes."]}}